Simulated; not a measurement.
{"formula": "LaTi2Pt2", "space_group": "I4/mmm", "property": "relaxed structure and formation energy", "method": {"name": "r²SCAN", "program": "dft", "known_error": "On alloys and other crystals with few anions or none in our tests, it missed measured formation enthalpies by 0.05 eV per atom and volumes by 1.5% on average. Its competing phases and elements may have used any of our builds. Put on one zero, their energies agreed within 0.13 meV per atom in nine of ten, but about one magnetic run in fifty ended in another state."}, "notes": ["A learned potential took the relaxation's first steps, and DFT finished it. No distortion of lower symmetry was looked for, except any that an order of spins or orbitals brings, so the crystal may be unstable against one.", "The values with spin–orbit coupling rest on a further run, with no atom moved. All the others leave it out.", "The hull is built from a list of measured and predicted phases of these elements, in the same method. Most of those were relaxed by a learned potential and then loosely by DFT, which in a few left the potential's cell as it was.", "In our tests the cohesive energies of 22 transition metals missed by 0.4 eV per atom on average, and a compound carries its elements' errors in proportion.", "The states at the Fermi level are averaged over about 0.1 eV.", "The formation energy is relative to double hcp La, ω-Ti (lower in r²SCAN than its usual form) and fcc Pt.", "Our list of phases has no other structure of this formula, so none was compared."], "values": {"formation_energy_eV_per_atom": -0.958, "energy_above_hull_meV_per_atom": 36, "cohesive_energy_eV_per_atom": 5.89, "band_gap_eV": 0.0, "states_at_fermi_level_per_eV_per_atom": 0.81, "unenhanced_sommerfeld_coefficient_mJ_per_K2_per_mol_of_atoms": 1.91, "density_g_per_cm3": 10.01, "volume_Å3_per_atom": 20.72, "magnetic_order": "none", "formation_energy_with_spin_orbit_eV_per_atom": -0.962, "band_gap_with_spin_orbit_eV": 0.0, "states_at_fermi_level_with_spin_orbit_per_eV_per_atom": 0.78, "dimensions_of_bonding": 3, "is_polar": false, "nearest_neighbours_Å": {"Ti–Pt": 2.56, "La–Pt": 3.4}, "neighbours": {"La": "8 Pt at 3.40 Å and 8 Ti at 3.46 Å", "Ti": "4 Pt at 2.56 Å, 4 Ti at 3.12 Å and 4 La at 3.46 Å [distorted cuboctahedron]", "Pt": "4 Ti at 2.56 Å, 1 Pt at 2.72 Å and 4 La at 3.40 Å"}, "lowest_mixture_of_other_formulas": [{"formula": "LaPt", "space_group": "Cmcm", "share_of_atoms": 0.4, "formation_energy_eV_per_atom": -1.273, "structure_is_from": "the Materials Project"}, {"formula": "Ti5Pt3", "space_group": "P-4m2", "share_of_atoms": 0.4, "formation_energy_eV_per_atom": -0.866, "structure_is_by_analogy": true}, {"formula": "Ti3Pt", "space_group": "Pm-3n", "share_of_atoms": 0.2, "formation_energy_eV_per_atom": -0.694, "structure_is_from": "the Materials Project"}], "energy_above_that_mixture_meV_per_atom": 36}, "structure": {"cell": {"a": 4.411, "c": 10.653}, "sites": [["La", "2a", 0, 0, 0], ["Ti", "4d", 0, 0.5, 0.25], ["Pt", "4e", 0, 0, 0.3723]], "relaxed_in": "r²SCAN", "before_relaxation": {"source": "a calculated one from the Alexandria database", "space_group": "I4/mmm", "cell": {"a": 4.43, "c": 10.658}, "sites": [["La", "2a", 0, 0, 0], ["Ti", "4d", 0, 0.5, 0.25], ["Pt", "4e", 0, 0, 0.3724]]}}, "notes_on_the_results": {"notes": ["No lower state came from starting with parallel or opposed spins."]}, "run_times": {"relaxation_and_ground_state": ["The learned potential PET-MAD, first guess at the structure, which DFT may not use (5 atoms): 13 s on 4 vCPUs (AMD EPYC).", "r²SCAN single point, 9 runs: from 8 s (5 atoms, 100 k-points, spin-polarised) to 25 s (10 atoms, 256 k-points, spin-polarised, light settings) on 4 vCPUs (AMD EPYC), summing to 2.1 min.", "r²SCAN single point, 2 runs (10 atoms, 256 k-points, spin-polarised, light settings): 12 s each on 16 vCPUs (AMD EPYC).", "r²SCAN relaxation (5 atoms, 400 k-points, 6 steps): 17 s on 4 vCPUs (AMD EPYC).", "r²SCAN single point with band energies (5 atoms, 512 k-points, bands at 199 k-points): 14 s on 4 vCPUs (AMD EPYC).", "r²SCAN single point with density of states (5 atoms, 243 k-points, 1,944-point k-mesh for the density of states): 15 s on 4 vCPUs (AMD EPYC).", "r²SCAN+SOC single point with density of states (5 atoms, 243 k-points, 1,944-point k-mesh for the density of states): 17 s on 16 vCPUs (AMD EPYC).", "Together these used 23 vCPU-minutes."]}}